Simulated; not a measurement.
{"formula": "CsLiCeS3", "space_group": "P2_1/m", "property": "effective masses", "method": {"name": "r²SCAN+rVV10 without spin–orbit coupling or phonons, as the bare bands' conductivity masses, averaged over each edge's carriers at 300 K", "program": "The DFT code and BoltzTraP2 26.3.1"}, "notes": ["A carrier's mass is the harmonic mean over directions.", "The distance to the next band is the least at one k-point, among the states within 0.1 eV of the edge.", "A density-of-states mass gives the effective density of states at 300 K, and can lie under the conductivity mass where a band isn't parabolic.", "Values are capped at 50 mₑ. A heavier mass is only rough, and the interpolation's noise can make it far too light.", "Coordinates of k are in the reciprocal axes of the conventional cell.", "The remaining notes are on the crystal's structure and ground state.", "r²SCAN leaves the 4f electron of trivalent Ce at the Fermi level, which can make an insulator a metal. A partly filled 4f shell has several states in r²SCAN, and a calculation can end in one that is up to 0.1 eV per atom above the lowest.", "The gap in r²SCAN+rVV10 is typically 20 to 30% too narrow, by our tests."], "caution": "Some of these results are doubtful; see the notes after them.", "structure": {"cell": {"a": 9.105, "b": 4.166, "c": 9.547, "beta": 109.12}, "sites": [["Cs", "2e", 0.2165, 0.25, 0.2613], ["Li", "2e", 0.0783, 0.25, 0.5965], ["Ce", "2e", 0.6818, 0.25, 0.1543], ["S", "2e", 0.133, 0.25, 0.8648], ["S", "2e", 0.5233, 0.25, 0.8512], ["S", "2e", 0.8067, 0.25, 0.4445]], "relaxed_in": "r²SCAN+rVV10", "starting_structure": "a calculated one from the Alexandria database"}, "values": {"electron_mass_mₑ": "over 50", "electron_masses_by_direction_mₑ": {"along b": 28, "at 17° from [101]": "over 50", "at 14° from [10−1]": "over 50"}, "electron_density_of_states_mass_mₑ": 25, "effective_density_of_conduction_states_at_300_K_per_cm3": 3.1e+21, "conduction_bottom_at": "Γ", "distance_to_the_next_conduction_band_eV": 0.0, "hole_mass_mₑ": 4.9, "hole_masses_by_direction_mₑ": {"at 7° from c": 2.9, "along b": 4.4, "at 7° from the normal to the bc plane": 22}, "hole_density_of_states_mass_mₑ": 5.2, "effective_density_of_valence_states_at_300_K_per_cm3": 3e+20, "valence_top_at": "Γ", "distance_to_the_next_valence_band_eV": 0.2}, "ground_state": {"method": "r²SCAN+rVV10", "program": "dft", "energy_above_hull_meV_per_atom": 18, "magnetic_order": "none"}, "notes_on_the_results": {"notes": ["Electrons, whose edge lies at Γ: 28.4 mₑ along b, 1200 at 17° from [101] and 3100 at 14° from [10−1], with a harmonic mean of 83. Their density-of-states mass, with all bands and valleys, is 25.0 mₑ. At the edge's own wavevector, the next band lies 0.05 eV higher. Among the states within 0.1 eV of the edge, that vertical distance falls to zero.", "HSE06 puts the conduction bottom at zone-boundary point k = (0.5, 0.5, −0.5), so the electrons' masses may differ from these.", "With spin–orbit coupling the conduction bottom is at a point near k = (0.5, 0.46, −0.5), so the electrons' masses may differ from these.", "The conduction band may be cerium's 4f, which r²SCAN misplaces.", "The remaining notes are on the crystal's structure and ground state.", "Its Ce comes out tetravalent, with no moment, which is doubtful in a compound without N, O, F or Cl: in our tests Ce was trivalent in all 30 such compounds that had a gap and a measured structure, though most of their formulas ask for that. So the real crystal, if it exists, may have moments on Ce, and then a narrower gap or none, whatever the method's usual error."], "on_the_method": {"known_error": "We have no test on bands as narrow as its electrons' and holes', whose masses depend strongly on the functional, and whose real carriers often hop as small polarons."}}, "run_times": {"this_property": ["r²SCAN+rVV10 single point with band energies, 5 runs (12 atoms, 32 k-points): from 5 s (bands at 48 k-points) to 15 s (bands at 320 k-points) on 16 vCPUs (AMD EPYC), summing to 47 s.", "BoltzTraP2, band interpolation and Boltzmann transport (12 atoms, 19 bands, 267 irreducible k-points): 7 s on 4 vCPUs (AMD EPYC).", "Together these used 13 vCPU-minutes."]}}